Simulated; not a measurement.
{"formula": "LiCaUF8", "space_group": "I-4", "property": "piezoelectric response", "method": {"name": "r²SCAN+U (U = 1 eV on uranium), from the Berry phases and stresses of strained cells, the Born charges and the vibrations at Γ, at 0 K, with those charges from Berry phases, and with the electronic permittivity in HSE06, in its magnetic order", "program": "dft", "known_error": "In our tests of r²SCAN on three crystals like wurtzite, d₃₃ was 2 to 20% from the measured one, and a soft crystal's coefficients, or those whose electrons' and atoms' parts largely cancel, can be much further off; none of those tests was on a magnet."}, "notes": ["Perturbation theory here doesn't take r²SCAN with spin, so the electronic permittivity, on which k² and g rest in part, is HSE06's. In our tests HSE06's electronic permittivity was 5% below the measured one in MnO, and 7 to 25% below PBEsol+U's in four oxides.", "The coefficients are the independent ones of one domain, in Voigt's notation, with x along a and y in the plane of a and b. e is for a held strain, and d for a free crystal. Both change sign in the inverted crystal.", "The values leave out spin–orbit coupling.", "The remaining notes are on the crystal's structure and ground state.", "The ground state's moments on uranium are the spins alone, without the orbital moments that spin–orbit coupling brings. The real moments on uranium, and their order, may be quite different, or they may vanish.", "In our tests on UO₂, CeO₂ and CeF₃, the gap in r²SCAN+U was about 1 to 3 eV too narrow (against the measured gaps in Chen and Kaltsoyannis, J. Phys. Chem. C 126, 11426, 2022; Lukens et al., Chemical Science, 2023; and Itoh et al., Journal of Luminescence, 2009).", "With spin–orbit coupling a gap in r²SCAN+U is usually too narrow, so it needn't be nearer the real one than the gap without.", "r²SCAN+U can choose the wrong magnetic order, or give one to a crystal that really has none."], "caution": "Some of these results are doubtful; see the notes after them.", "values": {"largest_longitudinal_e_C_per_m2": 0.18, "largest_longitudinal_d_pC_per_N": null, "largest_shear_d_pC_per_N": null, "size_of_hydrostatic_d_pC_per_N": null, "largest_longitudinal_g_mV_m_per_N": null, "largest_thickness_coupling_k2_percent": 0.9, "largest_shear_thickness_coupling_k2_percent": 7.5, "largest_clamped_film_e31f_C_per_m2": 0.46, "largest_harvesting_figure_GPa": 2.6, "e_C_per_m2": {"e14": 0.33, "e15": 0.12, "e31": -0.12, "e36": -0.21}, "d_pC_per_N": null, "elastic_constants_GPa": {"C11": 73.5, "C12": 31.1, "C13": 32.3, "C33": 94.4, "C44": 17.4, "C66": 6.1, "C16": -10.4}}, "structure": {"cell": {"a": 5.246, "c": 10.842}, "sites": [["Li", "2a", 0, 0, 0], ["Ca", "2c", 0, 0.5, 0.25], ["U", "2b", 0, 0, 0.5], ["F", "8g", 0.1654, 0.2027, 0.6556], ["F", "8g", 0.1743, 0.722, 0.0738]], "relaxed_in": "r²SCAN+U (U = 1 eV on uranium)", "starting_structure": "a calculated one from the Materials Project"}, "ground_state": {"method": "r²SCAN+U", "program": "dft", "energy_above_hull_meV_per_atom": 56, "magnetic_order": "ferromagnetic", "kind_of_order_is_decided_in_this_method": false}, "notes_on_the_results": {"notes": ["Strain coefficients, for a free crystal, as calculated but too unsure to count: d₁₄ = 19.1, d₁₅ = 6.8, d₃₁ = −69.4 and d₃₆ = −271 pC/N.", "The longitudinal e is largest in size along (x, y, z) = (0.64, 0.50, 0.58), at +0.18 C/m². Of that, −0.01 comes from the electrons with the atoms held, and +0.19 from the atoms' shifts, to which the vibration at 393 cm⁻¹ (87% F, by kinetic energy) gives +0.18.", "A plate's most nearly longitudinal thickness vibration has a coupling k² of up to 0.9%, with the plate's normal along (x, y, z) = (0.71, 0.49, 0.51). Along it, the static permittivity with the cell held is 9.3, and the stiffness against stretching is 61 GPa. A shear thickness vibration's k² is up to 7.5%, with the normal along (x, y, z) = (0.82, 0.58, 0.00). Its motion is along (x, y, z) = (0.00, 0.00, 1.00), with an e of 0.35 C/m² in size and a stiffness at zero field of 17.4 GPa. The static permittivity along that normal is 9.9.", "In a film that its substrate holds in the plane, the transverse coefficient e₃₁,f, which is the charge on its faces for a stretch in the plane, is up to 0.46 C/m² in size, with the film's normal along (x, y, z) = (0.59, 0.59, 0.55). With that normal, e₃₁,f is −0.46 C/m² for a stretch along (x, y, z) = (−0.54, −0.22, 0.81), against +0.12 for one across that. Of the −0.46, −0.02 comes from the electrons with the atoms held, and −0.44 from the atoms' shifts, to which the vibration at 393 cm⁻¹ (87% F, by kinetic energy) gives −0.30. The harvesting figure e₃₁,f²/ε is up to 2.6 GPa, with the normal along (x, y, z) = (0.60, 0.53, 0.60), where the film's relative permittivity is 9.2.", "The strain coefficients d are too unsure to count one by one, since together they would change by more than a quarter with C₁₁, C₂₂, … C₆₆ each 1 GPa stiffer and the vibrations stiffer by their likely error. Most of that change comes from the elastic constants. So stiffened, the largest longitudinal d would be 8.7 pC/N, a plate's largest voltage coefficient g would be 98.1 mV m/N and the largest shear coefficient would be 80.2 pC/N. The crystal isn't polar, so an equal pressure on all sides gives no polarisation.", "Those oversensitive figures came out as follows: the largest longitudinal d 50.9 pC/N, a plate's largest g 468.5 mV m/N and the largest shear coefficient 304.7 pC/N.", "For comparison, the crystal was relaxed again and calculated wholly in PBEsol, with a U of 4 eV on uranium. Its volume there is 0.7% larger. Its gap on the k-mesh is then 3.13 eV. That gives a largest longitudinal e of 0.14 C/m² and d of 9.7 pC/N, though a small error in the forces would change that d by more than a quarter. That relaxation, and any run in PBEsol with phonons or Berry phases, count in this record's times, but not in its values.", "The remaining notes are on the crystal's structure and ground state.", "The magnetic order is undecided, since the lowest states are too close to rank with confidence."]}, "run_times": {"this_property": ["r²SCAN+U finite-difference Γ-point phonons with their ground state (11 atoms, 5×5×5 k-mesh, spin-polarised): 9.3 min on 16 vCPUs (AMD EPYC).", "r²SCAN+U single point with Berry-phase polarisation (11 atoms, 6×6×6 k-mesh, spin-polarised): 64 s on 4 vCPUs (AMD EPYC).", "r²SCAN+U single point with Berry-phase polarisation, 23 runs (11 atoms, spin-polarised): from 25 s (6×6×6 k-mesh) to 2.4 min (7×7×7 k-mesh) on 16 vCPUs (AMD EPYC), summing to 21 min.", "HSE06 single point (11 atoms, 32 k-points, spin-polarised): 52 s on 16 vCPUs (AMD EPYC).", "HSE06 DFPT permittivity and Born charges with their ground state (11 atoms, 32 k-points, spin-polarised): 7.4 min on 16 vCPUs (AMD EPYC).", "PBEsol+U single point, 5 runs (11 atoms, spin-polarised): from 5 s (32 k-points, light settings) to 17 s (75 k-points) on 4 vCPUs, summing to 52 s.", "PBEsol+U search for the lowest filling of the orbitals, 2 runs (11 atoms, 16 k-points, spin-polarised, light settings): 6 to 15 s each on 4 vCPUs (Intel Xeon).", "PBEsol+U relaxation (11 atoms, 75 k-points, spin-polarised, 6 steps): 32 s on 4 vCPUs (AMD EPYC 9R45).", "PBEsol+U single point with band energies, 2 runs (11 atoms, 245 k-points, spin-polarised): 29 s (bands at 82 k-points) and 31 s (bands at 15 k-points) on 4 vCPUs.", "PBEsol+U DFPT Γ-point phonons, permittivity and Born charges with their ground state (11 atoms, 75 k-points, spin-polarised): 2.3 min on 16 vCPUs (AMD EPYC).", "PBEsol+U single point with Berry-phase polarisation, 5 runs (11 atoms, 5×5×5 k-mesh, spin-polarised): 37 s to 1.9 min each on 4 vCPUs (AMD EPYC), summing to 6.1 min.", "Together these used 12 vCPU-hours."]}}